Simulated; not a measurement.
{"material": "amorphous Ge₃₄S₃₆Te₃₀", "family": "selector and phase-change alloys", "design": {"base": "Ge", "second": "Te", "second_percent": 30, "third": "S", "third_percent": 36, "fourth": null, "fourth_percent": 0}, "nominal_atomic_percent": {"Ge": 34.0, "S": 36.0, "Te": 30.0}, "method": "One cell of this glass, which learned potentials quenched from the melt and DFT then relaxed. One cell's values scatter about the glass's. The melts were cooled under a load, which was chosen to bring six trial glasses near their measured densities. So fast a quench leaves more disorder than a real glass has, and the composition may really crystallise or unmix. VASP then calculated the cells in r²SCAN+rVV10 at one k-point, without spin. A cell counts as relaxed if no force is over 0.15 eV/Å. A learned potential proposes how the ions follow a strain or a field, and directions in which it slides are pinned. That can leave one cell's modulus a fifth too high. The moduli are Voigt's averages, an upper bound. Neighbours are counted within 0.4 Å of the sum of their covalent radii but not across four-membered rings, and their means are over the atoms. The mean bond length averages each kind of bond's median. The formation energy is from the elements' crystals and molecules, whose runs had their own cutoff and k-meshes, with no correction. The electrons' responses are plain r²SCAN's. The spectrum is of independent electrons on a finer mesh, with the empty bands raised by HSE06's shift. Tauc's line is fitted where α is 100,000 to 400,000 per cm. The index is at 1550 nm, from that spectrum alone. The index leaves out the defects' absorption, below the Tauc gap or under 0.25 eV in r²SCAN. A nearly gapless cell's index can be a fifth from the others'.", "check_against_measurements": {"summary": "Against measurements on chalcogenide films and glasses, this method's mean error, and its root-mean-square error in a change, were: density 3% low and 4% (32 cases, and 1 with no value); Young's modulus 14% low and 20% (32 cases); index 7% high and 11% (18 cases); dielectric constant κ 4% high and 24% (8 cases, and 2 with no value); Tauc gap 22% low and 29% (27 cases). Over amorphous materials of all sorts, they were 1% high and 2% for 50 bond lengths, and 1% high and 13% for 53 coordination numbers. Between like materials the Tauc gap did no better than predicting no change. There were too few cases to judge dielectric constant κ. No formation energy or thermal conductivity was compared.", "properties": {"density": {"bar": "met", "least_change_taken_as_resolved": "10%"}, "Young's modulus": {"bar": "missed, with an error in a change of 20%, against a bar of 13% and 44% for predicting no change", "least_change_taken_as_resolved": "22%"}, "refractive index": {"bar": "missed, with an error in a change of 11%, against a bar of 3.5% and 22% for predicting no change", "least_change_taken_as_resolved": "13%"}, "mean bond length": {"bar": "missed, with an error in a change of 2.7% among films, against a bar of 2% and 22% for predicting no change", "least_change_taken_as_resolved": "4%"}, "mean coordination number": {"bar": "missed, with an error in a change of 13% (15% among films), against a bar of 10% and 69% for predicting no change", "least_change_taken_as_resolved": "17%"}}, "failed": {"Tauc gap, between like materials": "an error in a change of 29%, against a bar of 9% and 24% for predicting no change"}}, "atoms_in_the_cell": {"Ge": 34, "S": 36, "Te": 30}, "density_g_per_cm3": 4.139, "youngs_modulus_gpa": 19.285, "mean_coordination": 2.74, "mean_bond_length_angstrom": 2.434, "formation_energy_ev_per_atom": -0.123, "static_dielectric_constant": 13.901, "refractive_index": 3.043, "tauc_gap_ev": 1.155, "bulk_modulus_gpa": 13.796, "shear_modulus_gpa": 7.611, "electronic_dielectric_constant": 8.39, "hse06_gap_between_levels_at_gamma_ev": 0.592, "failures": [], "structure_from_the_learned_potential": {"cubic_cell_side_angstrom": 14.333, "positions_angstrom": {"Ge": [[5.655, 7.385, 11.858], [3.514, 11.177, 11.62], [8.357, 1.049, 12.396], [7.516, 0.974, 2.865], [12.859, 3.939, 13.569], [7.868, 9.045, 9.214], [1.481, 2.797, 3.753], [5.19, 3.976, 2.398], [9.962, 2.619, 4.652], [14.287, 1.216, 0.986], [5.401, 8.188, 9.502], [4.558, 8.421, 4.086], [2.474, 5.776, 9.609], [7.908, 4.469, 7.139], [8.818, 11.778, 2.718], [3.938, 12.61, 5.772], [8.918, 13.907, 5.534], [1.493, 8.726, 3.219], [10.922, 12.098, 7.599], [3.122, 10.412, 4.003], [7.954, 8.334, 2.316], [0.984, 11.173, 0.312], [12.329, 9.051, 8.06], [7.78, 7.057, 5.616], [11.464, 2.548, 12.059], [0.833, 0.097, 5.892], [7.723, 10.045, 12.153], [4.229, 4.472, 13.378], [12.616, 3.695, 2.634], [5.634, 1.201, 13.854], [13.25, 12.351, 6.779], [10.614, 9.703, 0.572], [13.627, 7.5, 0.985], [1.265, 13.762, 12.567]], "S": [[7.326, 11.094, 10.258], [12.606, 9.267, 14.107], [3.553, 9.395, 9.68], [14.138, 12.815, 4.742], [8.201, 7.977, 11.4], [5.786, 12.47, 7.03], [3.349, 4.478, 1.072], [6.842, 5.043, 5.255], [2.76, 10.769, 6.196], [10.453, 0.85, 13.147], [3.042, 0.296, 6.031], [7.035, 0.644, 5.019], [4.199, 12.318, 3.564], [8.695, 2.886, 2.83], [14.331, 13.959, 7.902], [11.655, 4.789, 0.946], [13.816, 13.716, 14.209], [0.322, 4.532, 2.923], [1.707, 1.012, 2.364], [10.816, 10.82, 2.513], [9.33, 2.79, 6.813], [8.732, 13.785, 1.73], [9.339, 7.839, 0.649], [7.496, 2.459, 13.929], [2.677, 7.212, 4.424], [10.751, 0.52, 4.697], [8.506, 11.828, 4.901], [7.162, 10.426, 2.114], [8.981, 6.442, 7.415], [9.267, 13.585, 7.688], [0.461, 2.932, 13.975], [0.154, 2.16, 5.46], [12.441, 1.534, 2.172], [9.228, 7.64, 4.024], [14.076, 10.386, 7.492], [11.523, 4.182, 4.515]], "Te": [[8.462, 1.691, 9.887], [3.739, 3.648, 4.642], [5.015, 1.099, 2.045], [13.358, 8.587, 3.603], [3.251, 12.704, 14.175], [13.375, 6.748, 7.558], [5.396, 14.041, 8.835], [6.582, 13.463, 12.707], [9.587, 11.42, 13.288], [12.946, 1.31, 10.386], [0.779, 11.062, 11.913], [4.614, 6.028, 8.143], [1.284, 7.973, 8.887], [6.663, 5.364, 13.147], [1.973, 8.484, 0.663], [3.89, 2.175, 12.222], [9.935, 4.228, 10.754], [2.887, 6.368, 12.157], [11.571, 9.477, 10.536], [5.685, 7.111, 2.127], [10.392, 9.813, 6.531], [11.101, 6.614, 11.916], [3.044, 13.198, 9.805], [11.517, 12.23, 10.081], [6.099, 8.92, 6.121], [5.467, 9.541, 13.386], [13.157, 3.759, 9.048], [6.41, 3.812, 9.175], [1.533, 3.627, 8.547], [13.74, 6.015, 12.315]]}}, "structure_relaxed_by_dft": {"cubic_cell_side_angstrom": 14.405, "positions_angstrom": {"Ge": [[5.762, 7.489, 11.925], [3.492, 11.16, 11.773], [8.388, 1.119, 12.401], [7.541, 0.974, 2.907], [12.945, 3.922, 13.64], [7.924, 9.236, 9.273], [1.502, 2.742, 3.745], [5.256, 3.986, 2.372], [9.985, 2.629, 4.679], [14.344, 1.161, 1.004], [5.398, 8.317, 9.54], [4.573, 8.485, 4.07], [2.481, 5.76, 9.714], [7.95, 4.534, 7.165], [8.842, 11.862, 2.725], [4.026, 12.687, 5.867], [8.938, 13.954, 5.58], [1.459, 8.812, 3.263], [11.03, 12.123, 7.578], [3.158, 10.509, 4.034], [7.988, 8.416, 2.294], [0.955, 11.21, 0.366], [12.421, 9.041, 8.013], [7.796, 7.138, 5.64], [11.555, 2.53, 12.115], [0.889, 0.078, 5.933], [7.698, 10.193, 12.249], [4.266, 4.564, 13.432], [12.683, 3.644, 2.632], [5.651, 1.291, 13.885], [13.357, 12.372, 6.751], [10.652, 9.803, 0.554], [13.607, 7.573, 1.006], [1.205, 13.827, 12.62]], "S": [[7.267, 11.247, 10.356], [12.634, 9.364, 14.137], [3.494, 9.436, 9.91], [14.308, 12.873, 4.737], [8.213, 8.149, 11.455], [5.875, 12.563, 7.148], [3.406, 4.54, 1.066], [6.852, 5.113, 5.296], [2.886, 10.817, 6.267], [10.467, 0.867, 13.198], [3.1, 0.291, 6.152], [7.047, 0.628, 5.064], [4.276, 12.428, 3.65], [8.685, 2.915, 2.88], [0.039, 13.955, 7.927], [11.704, 4.736, 0.959], [13.867, 13.722, 14.3], [0.332, 4.473, 2.915], [1.709, 0.932, 2.37], [10.852, 10.915, 2.5], [9.382, 2.847, 6.847], [8.776, 13.88, 1.754], [9.394, 7.924, 0.625], [7.533, 2.525, 13.96], [2.684, 7.296, 4.44], [10.764, 0.516, 4.737], [8.52, 11.881, 4.91], [7.183, 10.507, 2.095], [9.019, 6.524, 7.428], [9.335, 13.579, 7.732], [0.472, 2.877, 14.081], [0.215, 2.147, 5.495], [12.503, 1.47, 2.201], [9.236, 7.697, 4.015], [14.159, 10.376, 7.418], [11.592, 4.146, 4.521]], "Te": [[8.46, 1.688, 9.882], [3.747, 3.682, 4.593], [5.056, 1.1, 2.02], [13.387, 8.685, 3.633], [3.261, 12.713, 14.207], [13.489, 6.728, 7.494], [5.439, 14.1, 8.966], [6.594, 13.611, 12.738], [9.618, 11.516, 13.333], [12.991, 1.247, 10.422], [0.775, 11.059, 12.011], [4.609, 6.108, 8.201], [1.234, 7.912, 8.96], [6.724, 5.44, 13.236], [1.889, 8.501, 0.688], [3.898, 2.278, 12.245], [10.043, 4.229, 10.799], [2.913, 6.46, 12.246], [11.613, 9.467, 10.479], [5.717, 7.187, 2.091], [10.482, 9.824, 6.499], [11.135, 6.552, 12.099], [3.144, 13.085, 9.915], [11.686, 12.225, 10.082], [6.111, 9.005, 6.14], [5.384, 9.654, 13.466], [13.275, 3.674, 9.07], [6.452, 3.894, 9.222], [1.592, 3.548, 8.701], [13.806, 6.013, 12.357]]}}, "run_times": ["melt and quench on a learned NEP in LAMMPS, and an anneal on PET-MAD-S 1.6, 6 runs (100 atoms): 835 to 853 s each on 4 vCPUs (AMD EPYC).", "r²SCAN+rVV10 relaxation in VASP, 6 runs (100 atoms): 442 to 1,510 s each on 16 vCPUs (AMD EPYC, Intel Xeon).", "r²SCAN response to a field in VASP, 3 runs (100 atoms): 3,059 to 3,227 s each on 16 vCPUs (AMD EPYC).", "r²SCAN+rVV10 force constants in VASP, 3 runs (100 atoms): 547 to 999 s each on 16 vCPUs (AMD EPYC).", "r²SCAN+rVV10 elastic constants in VASP, 6 runs (100 atoms): 777 to 1,529 s each on 16 vCPUs (AMD EPYC, Intel Xeon).", "HSE06 levels in VASP, 4 runs (100 atoms): 144 to 217 s each on 16 vCPUs (AMD EPYC, Intel Xeon).", "r²SCAN optical spectrum in VASP, 4 runs (100 atoms): 581 to 873 s each on 16 vCPUs (AMD EPYC).", "r²SCAN response to a field in VASP, with no result: 4,694 s on 16 vCPUs (AMD EPYC)."]}